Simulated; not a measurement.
{"formula": "Zr3NbS8", "space_group": "R-3m", "property": "one free layer's structure and bands, and the energy to peel it off the crystal", "method": {"name": "r²SCAN+rVV10", "program": "dft", "known_error": "Layers with moments or a Hubbard U are all but untested against measurement, and in our tests of r²SCAN+rVV10 on others its exfoliation energies lay within the wide scatter of measurements for three crystals and 35% under the one measurement for a fourth, and of gapless layers only graphene has been compared, whose work function it put 0.3 eV too low."}, "notes": ["The layer's values leave out spin–orbit coupling.", "The free layer keeps the order of spins that it has within the crystal, though the crystal as a whole is antiferromagnetic, and no other was tried.", "r²SCAN can give a metal moments that the real one lacks, so the layer's may be false, and so may the bands that it has with them.", "The shortest contact between the crystal's layers is S–S.", "The layer was relaxed with about 14 Å of vacuum between its images, keeping its symmetry, and wasn't tested for distortions or unstable vibrations. Its cell is converged to about 0.3% by its stress, with any steps made between relaxations in fixed cells.", "The space group and the ground state are the bulk crystal's, as are the sizes of the errors in the later notes, though their warnings about the method hold for the layer too."], "caution": "Some of these results are doubtful; see the notes after them.", "values": {"exfoliation_energy_meV_per_Å2": 17.8, "exfoliation_energy_meV_per_atom": 67, "exfoliation_energy_from_a_better_stacking_meV_per_Å2": 19.6, "layer_band_gap_eV": 0.0, "layer_states_at_fermi_level_per_eV_per_atom": 0.23, "layer_work_function_eV": 5.55, "layer_magnetic_order": "ferromagnetic", "layer_net_moment_μB_per_formula_unit": 0.99, "layer_thickness_between_outermost_nuclei_Å": 2.95, "layer_strain_when_freed_percent": 0.0, "layer_spacing_in_the_crystal_Å": 5.97, "shortest_contact_between_layers_Å": 3.65}, "structure": {"free_layer": {"layer_group_in_its_standard_setting": "p-3m1", "cell": {"a": 7.211, "b": 7.211, "gamma": 120.0}, "columns": ["element", "x", "y", "height_Å", "moment_within_its_sphere_μB"], "atoms": [["Zr", 0.0, 0.5, 0.0, 0.04], ["Zr", 0.5, 0.0, 0.0, 0.04], ["Zr", 0.5, 0.5, 0.0, 0.04], ["Nb", 0.0, 0.0, 0.0, 0.45], ["S", 0.6667, 0.3333, -1.475, 0.0], ["S", 0.1624, 0.3248, -1.459, 0.0], ["S", 0.1624, 0.8376, -1.459, 0.0], ["S", 0.6752, 0.8376, -1.459, 0.0], ["S", 0.3248, 0.1624, 1.459, 0.0], ["S", 0.8376, 0.1624, 1.459, 0.0], ["S", 0.8376, 0.6752, 1.459, 0.0], ["S", 0.3333, 0.6667, 1.475, 0.0]], "relaxed_in": "r²SCAN+rVV10"}, "bulk_crystal": {"cell": {"a": 7.211, "c": 17.907}, "sites": [["Zr", "9d", 0.5, 0, 0.5], ["Nb", "3b", 0, 0, 0.5], ["S", "6c", 0, 0, 0.2489], ["S", "18h", 0.1622, 0.8378, 0.5815]], "relaxed_in": "r²SCAN+rVV10", "starting_structure": "a calculated one from the Alexandria database"}}, "ground_state": {"method": "r²SCAN+rVV10", "program": "dft", "energy_above_hull_meV_per_atom": 53, "magnetic_order": "antiferromagnetic"}, "notes_on_the_results": {"notes": ["By an estimate from runs of rigid layers, the crystal would gain 1.8 meV/Å² by sliding its layers to another stacking.", "The remaining notes are on the crystal's structure and ground state.", "The crystal's relaxation began in space group C2/m with 12 atoms in the primitive cell, and ended within 0.03 Å of the higher symmetry of space group R-3m.", "DFT often gives a metal weak moments that the real one lacks, so this one's may not be real.", "The ground state's Fermi level lies about 0.4 eV above a gap of about 0.6 eV, with 2 electrons between them for every 24 atoms."]}, "run_times": {"this_property": ["r²SCAN+rVV10 single point, 10 runs (spin-polarised): from 9 s (12 atoms, 64 k-points, cell with vacuum) to 4.5 min (24 atoms, 384 k-points) on 16 vCPUs (AMD EPYC), summing to 30 min.", "r²SCAN+rVV10 relaxation in a fixed cell, 2 runs (12 atoms, 64 k-points, spin-polarised, cell with vacuum, 4 steps): 15 s each on 16 vCPUs (AMD EPYC).", "r²SCAN+rVV10 single point with band energies, 2 runs (12 atoms, 64 k-points, spin-polarised, cell with vacuum): 15 s (bands at 16 k-points) and 27 s (bands at 54 k-points) on 16 vCPUs (AMD EPYC).", "Together these used 8.3 vCPU-hours."]}}